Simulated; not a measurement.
{"material": "amorphous Si₉₀Zr₁₀ oxynitride with 76% N", "nominal_atomic_percent": {"N": 44.97, "O": 14.2, "Si": 36.75, "Zr": 4.08}, "how_its_cells_were_made": "The learned potential PET-MAD-S 1.6 cooled 6 melts of about 98 atoms (starting temperature 3500 to 4200 K) at 76 to 91 K/ps, with its pressure corrected to DFT's, to 45% of their starting temperature, and then to 300 K in a few ps. VASP, in r²SCAN+rVV10 without spin, then relaxed each glass's atoms and volume at 0 K. Springs kept the hot anions from pairing. So fast a quench leaves more disorder than a real glass has, and the composition may really crystallise or unmix.", "cell": "Number 1 of 6. One cell's values scatter about the glass's.", "atoms_in_the_cell": {"N": 44, "O": 14, "Si": 36, "Zr": 4}, "structure": {"method": "A learned potential's quench, last relaxed in r²SCAN+rVV10 by our DFT code.", "cubic_cell_side_angstrom": 10.213, "positions_angstrom": {"N": [[7.82, 7.78, 5.47], [9.94, 8.88, 4.25], [3.04, 0.08, 1.56], [8.57, 2.61, 0.28], [4.9, 5.19, 10.15], [3.39, 1.57, 8.46], [7.31, 2.0, 5.0], [0.94, 7.52, 1.91], [10.07, 4.27, 8.66], [9.29, 8.01, 9.98], [6.74, 7.79, 9.29], [3.62, 3.0, 0.84], [4.48, 1.13, 3.81], [8.7, 4.91, 5.77], [2.79, 1.87, 5.73], [1.36, 1.78, 0.03], [3.63, 7.98, 3.27], [6.1, 5.8, 5.76], [7.72, 10.21, 10.17], [9.57, 1.65, 3.35], [5.05, 3.58, 5.13], [5.5, 1.42, 6.72], [0.82, 0.83, 7.61], [3.15, 5.55, 2.22], [8.5, 2.37, 7.52], [2.58, 9.32, 7.08], [2.21, 2.7, 3.09], [6.01, 6.18, 2.49], [7.86, 5.85, 0.65], [8.42, 8.56, 2.2], [7.02, 1.4, 2.29], [3.95, 7.12, 8.39], [1.04, 4.27, 1.07], [8.36, 6.12, 7.86], [7.58, 9.79, 7.17], [2.56, 4.29, 8.94], [4.5, 7.76, 0.75], [8.16, 3.98, 3.09], [1.43, 9.09, 9.62], [3.5, 6.62, 5.88], [5.88, 2.16, 9.68], [5.3, 9.75, 8.91], [0.14, 0.04, 1.54], [2.63, 4.44, 5.42]], "O": [[5.58, 9.42, 2.25], [4.7, 4.57, 7.51], [5.02, 8.65, 6.28], [6.53, 9.87, 4.57], [1.22, 6.44, 9.56], [9.28, 0.43, 5.68], [0.39, 2.74, 5.84], [9.11, 6.29, 3.42], [0.8, 5.98, 6.72], [0.53, 4.24, 4.0], [1.71, 0.3, 3.8], [6.2, 3.71, 1.55], [10.09, 8.53, 7.11], [1.41, 6.68, 4.24]], "Si": [[0.72, 7.7, 0.19], [5.02, 1.17, 8.45], [9.69, 5.2, 7.23], [2.7, 2.63, 9.6], [7.03, 9.45, 8.71], [0.13, 0.14, 3.44], [8.01, 2.25, 3.46], [8.16, 6.75, 9.45], [9.07, 8.97, 5.84], [4.29, 4.94, 5.89], [2.92, 1.1, 3.04], [3.94, 5.37, 8.73], [7.65, 6.33, 6.26], [8.98, 9.41, 0.82], [1.14, 4.83, 9.69], [5.95, 0.49, 3.24], [9.72, 7.73, 3.02], [1.68, 3.14, 4.85], [9.04, 2.98, 8.95], [4.43, 2.02, 5.34], [2.47, 0.92, 7.09], [9.28, 4.83, 4.1], [1.6, 0.17, 0.54], [2.31, 6.96, 2.91], [9.82, 1.61, 6.68], [1.96, 5.94, 5.56], [4.98, 8.1, 9.32], [4.0, 8.92, 1.95], [7.21, 4.94, 1.94], [3.67, 8.0, 6.9], [5.16, 3.5, 0.36], [4.57, 6.09, 1.43], [6.87, 0.58, 5.99], [1.04, 9.35, 7.9], [2.54, 3.95, 1.89], [7.21, 1.56, 0.53]], "Zr": [[6.85, 7.72, 1.36], [0.06, 2.51, 1.57], [6.79, 3.56, 6.21], [5.68, 7.61, 4.76]]}}, "density": {"method": "The volume that VASP's r²SCAN+rVV10 gave after the learned potential's quench.", "known_error": "It was 4% from the measured density (root mean square) in 45 oxide glasses and dense films.", "g_per_cm3": 3.45}, "thermal_conductivity": {"method": "Calculated by the harmonic theory of Allen and Feldman, in r²SCAN+rVV10 without spin, by our plane-wave PAW DFT code. That relaxed the cell's atoms again at its volume, to 0.003 eV/Å, and found its force constants by perturbation theory, at 500 eV and Γ. They were interpolated to 4×4×4 wavevectors, with the long-ranged forces of the Born charges. A mode's diffusivity sums its couplings to the others by the heat flux, and we gave that sum's delta function a Gaussian's standard deviation of 1.8 meV, which is four spacings of the lower half of the modes. The modes have Bose–Einstein statistics, and the structure is frozen at every temperature. Anharmonicity, the long free paths of sound waves, any electrons' heat and a film's interfaces are left out.", "known_error": "It usually reads low, and it failed its check on films. For about 55 bulk oxide glasses at room temperature, it gave a median 0.8 of the measured value, and 0.65 to 1.1 for eight in ten. About a quarter of those were measured as diffusivities, which we multiplied by our own heat capacities. For 19 oxide and nitride films the median was 0.8 too, but that range was 0.5 to 1.6, and it predicted the changes between one laboratory's films no better than assuming none. In–Zn and In–Ga–Zn oxides read 0.45 to 0.75, and no oxide of Hf or Zr could be checked. Other temperatures are nearly unchecked, and the cold values can be much lower still, as Si₃N₄'s was at 100 K.", "at_300_k_w_per_m_k": 1.24, "along_x_y_and_z_at_300_k_w_per_m_k": [1.19, 1.35, 1.17], "by_temperature_w_per_m_k": {"100 K": 0.436, "150 K": 0.716, "200 K": 0.938, "250 K": 1.11, "300 K": 1.24, "400 K": 1.41, "500 K": 1.52, "600 K": 1.59}}, "dielectric_response": {"method": "Perturbation theory in r²SCAN+rVV10 by our DFT code, on a shifted 2×2×2 mesh, with the ions' part from the harmonic modes at Γ. One soft mode can dominate that part in a cell.", "known_error": "These weren't themselves checked against measurements. In 356 oxide cells both constants were a median 2% above those of a method in VASP, whose static constant erred by about 25% against measured oxides. That one was 1.6 to 1.8 times too high for five of nine films with much La or Zr, and only 0.4 to 0.6 of the four highest measured constants, those of Nb₂O₅, SrTa₂O₆, LaLuO₃ and a bismuth borate.", "electronic_dielectric_constant": 4.29, "static_dielectric_constant": 10.6, "mean_born_charges_e": {"N": -2.49, "O": -2.14, "Si": 3.38, "Zr": 4.48}}, "run_times": ["r²SCAN+rVV10 relaxation, perturbation theory with a field and Allen–Feldman sums in our DFT code (98 atoms): 358 s on 16 vCPUs (AMD EPYC)."]}